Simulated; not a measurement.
{"formula": "ZnCO3", "space_group": "R-3c", "property": "the cohesive energy, and the share of it that comes from correlation", "method": {"name": "AFQMC on cohesion, starting from the crystal as relaxed in r²SCAN", "program": "Our DFT code; VASP 6.6.1", "as_run": ["Our DFT code calculated the energy by auxiliary-field quantum Monte Carlo (AFQMC) for the structure that r²SCAN relaxed, in a supercell of 10 atoms at one k-point, with a basis made from PBEsol's orbitals. VASP carried it to the infinite crystal by the random-phase approximation (RPA) on Hartree–Fock orbitals."], "by_quantity": ["cohesive energy: AFQMC"], "in_general": "Auxiliary-field quantum Monte Carlo (AFQMC), without a constraint, in a supercell of up to 168 electrons, carried to the infinite crystal by Hartree–Fock and the random-phase approximation (RPA). It leaves out vibrations and spin–orbit coupling. Our DFT code does the random walk, with harder atomic datasets than a ground state's, at their own cutoff. VASP gives Hartree–Fock and the RPA. Our own scripts choose the supercells, extrapolate in the basis and the k-mesh, and add the parts.", "caveats": ["The error is judged from tests against measurements, the walk's noise and the supercell's shape."]}, "notes": ["Our DFT code calculated the energy by auxiliary-field quantum Monte Carlo (AFQMC) for the structure that r²SCAN relaxed, in a supercell of 10 atoms at one k-point, with a basis made from PBEsol's orbitals. VASP carried it to the infinite crystal by the random-phase approximation (RPA) on Hartree–Fock orbitals."], "caution": "Some of these results are doubtful; see the notes after them.", "structure": {"cell": {"a": 4.651, "c": 14.962}, "sites": [["Zn", "6b", 0, 0, 0], ["C", "6a", 0, 0, 0.25], ["O", "18e", 0.2763, 0, 0.25]], "relaxed_in": "r²SCAN", "starting_structure": "a measured one from the Crystallography Open Database"}, "values": {"cohesive_energy_by_AFQMC_in_eV_per_atom": 5.04, "correction_by_AFQMC_to_the_cohesive_energy_in_eV_per_atom": -0.06, "share_of_the_cohesive_energy_that_comes_from_correlation_in_%": 37}, "notes_on_the_results": {"notes": ["Cohesive energy by AFQMC: 5.04 ± 0.09 eV per atom, from free atoms that are calculated in the same way, without zero-point motion.", "r²SCAN itself gives 5.10 eV per atom, so the correction by AFQMC is −0.06 ± 0.09.", "That correction is no more than its error, so it doesn't settle whether the two methods disagree.", "On the same structure, Hartree–Fock gives 3.19 eV per atom, and with the RPA's correlation on its orbitals it gives 4.63. The walk adds 0.41 to that, since at a complete basis the RPA overstates the free atoms' correlation more than the crystal's. So correlation gives 37 ± 1% of the cohesive energy.", "The error is judged from tests against measurements, the walk's noise and the supercell's shape. Much of it cancels between two forms of one formula, whose corrections have differed by about 0.02 eV per atom in our runs. The walk had 221 orbitals, and was carried to a complete basis by walking with more for each electron in the same cell. The last part of that way is by a rule that we fitted on smaller crystals and free atoms. It adds 0.38 eV per atom to the walk's correction of the crystal's energy by the RPA, which the free atoms' calculated part largely cancels."], "on_the_method": {"uncertainty_of_the_calculation": {"cohesive energy": "0.09 eV per atom"}}}, "run_times": {"this_calculation": ["Our DFT code, PBEsol ground state (10 atoms, 48 k-points): 2 s on 4 vCPUs (AMD EPYC).", "Our DFT code, free-projection AFQMC energy with its PBEsol orbitals, 2 runs (10 atoms, 1 k-point, 68 correlated electrons): 12 min (221 orbitals, statistical error of 0.8 meV per atom) and 82 min (408 orbitals, statistical error of 1.0 meV per atom) on 32 vCPUs (Intel Xeon)."]}}